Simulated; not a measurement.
{"formula": "AgIn2AsS2", "space_group": "I-4m2", "property": "piezoelectric response", "method": {"name": "r²SCAN+rVV10, from the Berry phases and stresses of strained cells, the Born charges and the vibrations at Γ, at 0 K, with the response to a field in r²SCAN", "program": "dft", "known_error": "In our tests of r²SCAN on three crystals like wurtzite, d₃₃ was 2 to 20% from the measured one, and a soft crystal's coefficients, or those whose electrons' and atoms' parts largely cancel, can be much further off."}, "notes": ["The coefficients are the independent ones of one domain, in Voigt's notation, with x along a and y in the plane of a and b. e is for a held strain, and d for a free crystal.", "The remaining notes are on the crystal's structure and ground state.", "r²SCAN+rVV10 puts Cu's and Ag's filled d levels too high, so such a compound's gap is typically 0.6 to 1.1 eV too narrow, and can close."], "caution": "Some of these results are doubtful; see the notes after them.", "values": {"largest_longitudinal_e_C_per_m2": null, "largest_longitudinal_d_pC_per_N": null, "largest_shear_d_pC_per_N": null, "size_of_hydrostatic_d_pC_per_N": null, "largest_longitudinal_g_mV_m_per_N": null, "largest_thickness_coupling_k2_percent": null, "largest_shear_thickness_coupling_k2_percent": null, "largest_clamped_film_e31f_C_per_m2": null, "largest_harvesting_figure_GPa": null, "e_C_per_m2": null, "d_pC_per_N": null}, "structure": {"cell": {"a": 4.153, "c": 17.762}, "sites": [["Ag", "2a", 0, 0, 0], ["In", "4e", 0, 0, 0.3378], ["As", "2c", 0, 0.5, 0.25], ["S", "4f", 0, 0.5, 0.5826]], "relaxed_in": "r²SCAN+rVV10", "starting_structure": "a calculated one, made by putting other elements into a structure from the Materials Project or the Crystallography Open Database and relaxing it with the learned potential PET-OMat"}, "ground_state": {"method": "r²SCAN+rVV10", "program": "dft", "energy_above_hull_meV_per_atom": 54, "magnetic_order": "none"}, "notes_on_the_results": {"notes": ["The numbers that follow are only as calculated, and are too unsure to count as results. In r²SCAN+rVV10 the least direct gap is only 0.24 eV, under our limit of 0.3 eV, below which the response to a field may not be converged.", "Piezoelectric stress coefficients, with x along a and y in the plane of a and b: e₁₅ = 0.31 and e₃₁ = 0.19 C/m². Strain coefficients, for a free crystal, as calculated but too unsure to count: d₁₅ = 16.0 and d₃₁ = 3.0 pC/N.", "Elastic constants, with the atoms free and no field: C₁₁ = 97.8, C₁₂ = 36.3, C₁₃ = 53.0, C₃₃ = 73.6, C₄₄ = 19.1 and C₆₆ = 10.8 GPa.", "The longitudinal e is largest in size along (x, y, z) = (0.82, 0.00, 0.58), at +0.31 C/m². Of that, −0.82 comes from the electrons with the atoms held, and +1.13 from the atoms' shifts.", "A plate's most nearly longitudinal thickness vibration has a coupling k² of up to 0.9%, with the plate's normal along (x, y, z) = (0.78, 0.00, 0.63). Along it, the static permittivity with the cell held is 12.6, and the stiffness against stretching is 91 GPa. A shear thickness vibration's k² is up to 3.9%, with the normal along a. Its motion is along (x, y, z) = (0.00, 0.00, 1.00), with an e of 0.31 C/m² in size and a stiffness at zero field of 19.1 GPa. The static permittivity along that normal is 13.8.", "In a film that its substrate holds in the plane, the transverse coefficient e₃₁,f, which is the charge on its faces for a stretch in the plane, is up to 0.36 C/m² in size, with the film's normal along (x, y, z) = (0.81, 0.00, 0.58). With that normal, e₃₁,f is −0.36 C/m² for a stretch along (x, y, z) = (−0.58, 0.00, 0.81), against −0.28 for one across that. Of the −0.36, +0.89 comes from the electrons with the atoms held, and −1.25 from the atoms' shifts. The harvesting figure e₃₁,f²/ε is up to 1.1 GPa, with the normal along (x, y, z) = (0.80, 0.00, 0.60), where the film's relative permittivity is 12.8.", "In size, the largest longitudinal d is 7.3 pC/N, along (x, y, z) = (0.82, 0.00, 0.58). The largest voltage coefficient g of a plate with electrodes on its faces, which is d over the free crystal's permittivity, both along its normal, is 63.0 mV m/N, along (x, y, z) = (0.79, 0.00, 0.61). The largest shear coefficient of any cut is 16.0 pC/N in size, with the field along a, and the shear in a plane that contains the field. The crystal isn't polar, so an equal pressure on all sides gives no polarisation.", "The electrons' and the atoms' parts largely cancel, so e and the figures that follow from it are rough."]}, "run_times": {"this_property": ["r²SCAN+rVV10 finite-difference Γ-point phonons with their ground state (6 atoms, 243 k-points): 47 s on 16 vCPUs (AMD EPYC).", "r²SCAN DFPT permittivity and Born charges with their ground state (6 atoms, 243 k-points, 1,125-point k-mesh for the density and further k-points of its own for the field's response): 31 s on 16 vCPUs (AMD EPYC).", "r²SCAN+rVV10 single point with Berry-phase polarisation (6 atoms, 11×11×11 k-mesh): 97 s on 4 vCPUs (AMD EPYC).", "r²SCAN+rVV10 single point with Berry-phase polarisation, 4 runs (6 atoms, 11×11×11 k-mesh): 41 to 57 s each on 16 vCPUs (AMD EPYC), summing to 3.3 min.", "Together these used 80 vCPU-minutes."]}}